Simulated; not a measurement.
{"formula": "SrSiO3", "space_group": "C2/c", "property": "relaxed structure and ground state", "method": {"name": "B3LYP", "program": "dft", "in_general": "The crystal is relaxed with density functional theory in a plane-wave PAW code, using B3LYP, a hybrid functional that was fitted to molecules, with a fifth of exact exchange, with spin. DFT starts from a learned potential's guess (PET-MAD or PET-OMat) where that lies near the starting structure, and from the starting structure too where the guess goes far. A few collinear magnetic orders are tried wherever a moment survives, and the relaxation keeps the starting symmetry unless such an order lowers it. All this is at 0 K, for perfectly ordered crystals, without zero-point energy, spin–orbit coupling, a Hubbard U or long-range dispersion forces. Here r²SCAN relaxes each crystal first and searches its magnetic orders. B3LYP then relaxes it again on a coarser k-mesh, and its energy is corrected to the usual mesh by the change that r²SCAN shows between the two. In HSE06, where we tested it, that leaves an error of about 2 meV per atom in an insulator, and up to 20 in a metal. Where both functionals give a crystal no moments and a gap of over 0.15 eV, and r²SCAN shows that the coarser mesh displaces its structure, that is corrected in the same way."}, "structure": {"cell": {"a": 12.461, "b": 7.223, "c": 10.976, "beta": 111.59}, "sites": [["Sr", "4c", 0.25, 0.25, 0], ["Sr", "8f", 0.088, 0.2373, 0.4991], ["Si", "4e", 0, 0.8296, 0.25], ["Si", "8f", 0.1232, 0.4582, 0.2462], ["O", "4e", 0, 0.3702, 0.25], ["O", "8f", 0.0468, 0.0673, 0.8879], ["O", "8f", 0.1055, 0.3119, 0.7478], ["O", "8f", 0.1275, 0.4076, 0.1067], ["O", "8f", 0.2209, 0.4066, 0.3836]], "relaxed_in": "B3LYP", "starting_structure": "a measured one from the Crystallography Open Database", "before_relaxation": {"space_group": "C2/c", "cell": {"a": 12.333, "b": 7.146, "c": 10.885, "beta": 111.57}, "sites": [["Sr", "4c", 0.25, 0.25, 0], ["Sr", "8f", 0.0873, 0.2396, 0.4992], ["Si", "4e", 0, 0.8319, 0.25], ["Si", "8f", 0.1241, 0.4574, 0.246], ["O", "4e", 0, 0.369, 0.25], ["O", "8f", 0.0468, 0.0658, 0.8888], ["O", "8f", 0.1072, 0.3097, 0.7495], ["O", "8f", 0.1272, 0.4067, 0.1045], ["O", "8f", 0.222, 0.4059, 0.3832]]}}, "values": {"volume_Å3_per_atom": 15.31, "density_g_per_cm3": 3.55, "formation_energy_eV_per_atom": -3.276, "band_gap_eV": 6.64, "least_direct_gap_eV": 6.71, "magnetic_order": "none"}, "measured": ["Measured at 293 K: a = 12.333 Å, b = 7.146 Å, c = 10.885 Å and β = 111.57° (Nishi, Acta Crystallographica C, 1997; COD 2006166). The relaxed volume is 3.0% larger. In the measured cell, the relaxed fractional coordinates put every atom within 0.03 Å of its measured place."], "notes_on_the_results": {"notes": ["Relaxed SrSiO₃: space group C2/c, 30 atoms in the primitive cell, 15.31 Å³ per atom, 3.55 g/cm³", "Neighbours: Sr1 and Sr2 have 8 O at 2.48 to 2.79 Å. Si1 and Si2 have 4 O at 1.59 to 1.68 Å [SiO₄ tetrahedron, angles 104 to 125°]. O1 and O3 have 2 Si at 1.67 to 1.68 Å (135° apart) and 2 Sr at 2.71 to 2.73 Å. O2, O4 and O5 have 1 Si at 1.59 to 1.60 Å and 3 Sr at 2.48 to 2.79 Å. The shortest Si–Si distance is 3.10 Å and Sr–Si 3.35 Å.", "Formation energy: −3.276 eV per atom, from fcc Sr (space group Fm-3m), Si (space group Fd-3m) and O₂ molecules.", "Magnetism: no moments.", "r²SCAN had relaxed the crystal to 14.90 Å³ per atom.", "Band gap (B3LYP): 6.64 eV, indirect, from a point near k = (0.05, 0, −0.37) to Γ. At their nearest, the two edges' k-points lie 0.22 Å⁻¹ apart. The least direct gap is 6.71 eV, at Γ. On this structure r²SCAN's gap is 5.21 eV, and its least direct gap is 5.28 eV. Here k is in the reciprocal axes of the conventional cell."]}, "run_times": {"this_calculation": ["r²SCAN single point, 3 runs (30 atoms): from 9 s (15 k-points) to 32 s (96 k-points) on 4 vCPUs, summing to 58 s.", "r²SCAN single point (30 atoms, 75 k-points): 14 s on 16 vCPUs (AMD EPYC).", "r²SCAN relaxation (30 atoms, 24 k-points, 5 steps): 20 s on 4 vCPUs (Intel Xeon 6975P-C).", "B3LYP relaxation (30 atoms, 15 k-points, 5 steps): 44 s on 16 vCPUs (AMD EPYC).", "r²SCAN single point with band energies, 3 runs (30 atoms, 24 k-points): from 9 s (bands at 16 k-points) to 29 s (bands at 52 k-points) on 16 vCPUs, summing to 48 s.", "B3LYP single point with band energies (30 atoms, 15 k-points, bands at 2 k-points): 33 s on 16 vCPUs (Intel Xeon).", "Together these used 42 vCPU-minutes."]}}